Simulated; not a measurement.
{"formula": "Pd6InSb2", "space_group": "P-62m", "property": "orbital make-up of the electronic states", "method": {"name": "r²SCAN, with Löwdin's projections of the states", "program": "our DFT code", "known_error": "In our tests on 61 crystals, our DFT code and VASP agreed within 0.05 eV on a centre and 1 point on a share nine times in ten, but another choice of orbitals often changes a share by 10 to 60% of itself, and typically moves a centre by 0.1 eV, or by 0.3 for an early metal's d and 0.7 for a metal's p."}, "notes": ["Our DFT code projects the states on free atoms' orbitals, made orthogonal by Löwdin's method, and our own script averages over energy, so counts and shares are approximate.", "A shell's centre is the mean energy of the middle 80% of its filled states, over all its element's atoms, and its marks are the means around their 10% and 90% points. Its count includes its share of the bonds, so a formally empty shell has one too.", "Energies are from the Fermi level, and states are counted down to −12 eV, or −17 for In 5s, In 5p, Sb 5s and Sb 5p. A shell may have gaps between its marks, so its centre is a mean and needn't be a level. Weight in a distant band can pull a mark far out, and the centre too.", "Densities of states are of both spins, and are converged to about 5%, except beside narrow peaks and in dips. Those at the Fermi level are averaged over about 0.1 eV, so beside a steep edge they take in its tail.", "The rest of the states lies in shells that aren't named, such as most elements' outer s, or in no orbital, as between the atoms. Most metals' empty p shells aren't projected on, so their neighbours' counts and shares take in part of that weight.", "These states are calculated without spin–orbit coupling, which would split In 5p and Sb 5p."], "structure": {"cell": {"a": 7.371, "c": 3.287}, "sites": [["Pd", "3f", 0.3769, 0, 0], ["Pd", "3g", 0.7076, 0, 0.5], ["In", "1a", 0, 0, 0], ["Sb", "2d", "1/3", "2/3", 0.5]], "relaxed_in": "r²SCAN", "starting_structure": "a calculated one from the Alexandria database"}, "values": {"filled_shells": {"Pd 4d": {"electrons_per_atom": 9.4, "centre_eV": -3.05, "lower_mark_eV": -4.9, "upper_mark_eV": -1.6}, "In 5s": {"electrons_per_atom": 1.2, "centre_eV": -6.22, "lower_mark_eV": -8.1, "upper_mark_eV": -1.1}, "In 5p": {"electrons_per_atom": 2.1, "centre_eV": -3.57, "lower_mark_eV": -6.5, "upper_mark_eV": -0.9}, "Sb 5s": {"electrons_per_atom": 1.6, "centre_eV": -10.18, "lower_mark_eV": -11.8, "upper_mark_eV": -2.7}, "Sb 5p": {"electrons_per_atom": 3.2, "centre_eV": -4.47, "lower_mark_eV": -6.4, "upper_mark_eV": -0.9}}, "states_at_the_fermi_level_per_eV_per_atom": 0.18, "mean_states_per_eV_per_atom_in_ranges_from_the_fermi_level": {"−1.5 to 0 eV": 0.46, "−0.3 to 0 eV": 0.21, "0 to 0.3 eV": 0.16, "0 to 1.5 eV": 0.32}, "shares_at_the_fermi_level_percent": {"Pd 4d": 44, "Sb 5p": 28, "In 5p": 9, "Sb 5s": 7, "In 5s": 2, "the rest": 9}, "states_at_the_fermi_level_per_eV_per_atom_of_its_element": {"Pd 4d": 0.12, "In 5s": 0.033, "In 5p": 0.14, "Sb 5s": 0.062, "Sb 5p": 0.24}}, "ground_state": {"method": "r²SCAN", "program": "our DFT code", "energy_above_hull_meV_per_atom": 14, "magnetic_order": "none"}, "notes_on_the_results": {"notes": ["Within 1.5 eV of the Fermi level the density of states, per eV and atom and averaged over about 0.1 eV, is highest (0.90) at the lower end of that range. Within 1.5 eV of the Fermi level it is lowest (0.16) at +0.10 eV."]}, "run_times": {"this_property": ["Our DFT code, r²SCAN single point with density of states (9 atoms, 396 k-points, 2,420-point k-mesh for the density of states): 24 s on 16 vCPUs (AMD EPYC)."]}}